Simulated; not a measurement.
{"formula": "Cs3SbF6", "space_group": "R3", "property": "band gap", "method": {"name": "HSE06, without phonons or spin–orbit coupling, but for the values that name the coupling", "program": "dft"}, "notes": ["HSE06's band edges were sought on its k-mesh, at points where the ground state's bands lie at or near their edges, and where its own levels pointed to a narrower gap. So a place that symmetry doesn't fix is usually taken from those bands, and is only rough.", "The change that spin–orbit coupling makes to the gap is from HSE06 made self-consistent with it.", "Coordinates of k are in the reciprocal axes of the conventional cell."], "values": {"band_gap_eV": 5.87, "gap_type": "indirect", "valence_top_at": "zone-boundary point k = (0, 0, 1.5)", "conduction_bottom_at": "near k = (0, 0.26, 0.65)", "least_direct_gap_eV": 5.96, "least_direct_gap_at": "zone-boundary point k = (0, 0, 1.5)", "band_gap_with_spin_orbit_eV": 5.81, "least_direct_gap_with_spin_orbit_eV": 5.92}, "structure": {"cell": {"a": 7.11, "c": 16.109}, "sites": [["Cs", "3a", 0, 0, 0], ["Cs", "3a", 0, 0, 0.2495], ["Cs", "3a", 0, 0, 0.4985], ["Sb", "3a", 0, 0, 0.7503], ["F", "9b", -0.0107, 0.3952, 0.4597], ["F", "9b", 0.1452, 0.7166, 0.3342]], "relaxed_in": "r²SCAN", "starting_structure": "a calculated one from the Alexandria database"}, "ground_state": {"method": "r²SCAN", "program": "dft", "energy_above_hull_meV_per_atom": 49, "band_gap_eV": 5.04, "band_gap_with_spin_orbit_eV": 4.97, "magnetic_order": "none"}, "notes_on_the_results": {"on_the_method": {"known_error": "In our tests on ten ionic halides to which it gave 4 to 6 eV, HSE06 was 1.1 to 2.6 eV narrower than the measured band gap."}}, "run_times": {"this_property": ["HSE06 single point with band energies, 2 runs (10 atoms): 22 s (16 k-points, bands at 2 k-points) and 33 s (3×3×3 k-mesh, bands at 5 k-points) on 16 vCPUs (Intel Xeon).", "HSE06+SOC single point with band energies (10 atoms, 16 k-points, bands at 2 k-points): 98 s on 16 vCPUs (Intel Xeon).", "Together these used 41 vCPU-minutes."]}}